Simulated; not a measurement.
{"formula": "YGe2TaO8", "space_group": "I-4m2", "property": "band gap", "method": {"name": "HSE06, without phonons or spin–orbit coupling, but for the values that name the coupling", "program": "dft"}, "notes": ["HSE06's band edges were sought on its k-mesh, at points where the ground state's bands lie at or near their edges, and where its own levels pointed to a narrower gap. So a place that symmetry doesn't fix is usually taken from those bands, and is only rough.", "The change that spin–orbit coupling makes to the gap is from HSE06 made self-consistent with it.", "Coordinates of k are in the reciprocal axes of the conventional cell."], "structure": {"cell": {"a": 6.77, "c": 6.211}, "sites": [["Y", "2a", 0, 0, 0], ["Ge", "2b", 0, 0, 0.5], ["Ge", "2c", 0, 0.5, 0.25], ["Ta", "2d", 0, 0.5, 0.75], ["O", "8i", 0.1994, 0, 0.3196], ["O", "8i", 0.3245, 0, 0.9551]], "relaxed_in": "r²SCAN", "starting_structure": "a calculated one from the Alexandria database"}, "values": {"band_gap_eV": 5.36, "gap_type": "indirect", "valence_top_at": "near k = (0, 0, 0.21)", "conduction_bottom_at": "zone-boundary point k = (0.5, 0.5, 0)", "least_direct_gap_eV": 5.65, "least_direct_gap_at": "near k = (0.28, 0, 0.03)", "band_gap_with_spin_orbit_eV": 5.34, "least_direct_gap_with_spin_orbit_eV": 5.56}, "ground_state": {"method": "r²SCAN", "program": "dft", "energy_above_hull_meV_per_atom": 100, "band_gap_eV": 4.15, "band_gap_with_spin_orbit_eV": 4.13, "magnetic_order": "none"}, "notes_on_the_results": {"on_the_method": {"known_error": "In our tests on 35 oxides of early transition metals to which it gave over 4 eV, HSE06's gap was always wider than the measured one, mostly an edge of absorption, by 1.0 eV on average."}}, "run_times": {"this_property": ["HSE06 single point with band energies, 2 runs (12 atoms, bands at 3 k-points): 13 s (3×3×3 k-mesh) and 14 s (32 k-points) on 16 vCPUs (AMD EPYC).", "HSE06+SOC single point with band energies (12 atoms, 3×3×3 k-mesh, bands at 3 k-points): 85 s on 16 vCPUs (AMD EPYC).", "Together these used 30 vCPU-minutes."]}}